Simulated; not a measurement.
{"formula": "K2CuCrS4", "space_group": "Fddd", "property": "electric field gradients and quadrupole couplings", "method": {"name": "r²SCAN+rVV10", "program": "dft", "known_error": "In our tests on 74 crystals, none a known magnet or with a U, 83 quadrupole couplings lay typically 10% from the measured ones, but small ones can be far off, and in four salts with nearly degenerate d orbitals Fe's Mössbauer splittings were mostly 1.6 to 3 times too large."}, "notes": ["The gradients are for atoms at rest. Vzz is the tensor's principal value of largest size. A coupling is the size of eQVzz/h, for the isotope's tabulated quadrupole moment Q (Stone, IAEA, INDC(NDS)-0833, 2021).", "The gradients are those of the magnetic state, whose order, uneven filling of the orbitals or slight distortion can give a site a gradient or an asymmetry that the structure's symmetry forbids. Where it makes a site's atoms differ, the largest is given. An NQR line leaves out the hyperfine field of that order, which would split it.", "The remaining notes are on the crystal's structure and ground state.", "Without a U, r²SCAN+rVV10 can turn an insulating sulfide or selenide with moments into a metal, as r²SCAN did GaV₄S₈ in our tests, though most such metals had no gap in HSE06 either.", "r²SCAN+rVV10 can give a metal moments that are too large, or that the real one lacks, and can choose the wrong order."], "caution": "Some of these results are doubtful; see the notes after them.", "values": {"sites": {"K": {"Vzz_1e21_V_per_m2": 0.64, "asymmetry": 0.24, "isotope": "39K", "quadrupole_coupling_size_MHz": 0.936, "highest_NQR_line_MHz": 0.472}, "Cu": {"Vzz_1e21_V_per_m2": -2.88, "asymmetry": 0.31, "Vzz_axis": "along a", "isotope": "63Cu", "quadrupole_coupling_size_MHz": 15.3, "highest_NQR_line_MHz": 7.79}, "Cr": {"Vzz_1e21_V_per_m2": -2.15, "asymmetry": 0.32, "isotope": "53Cr", "quadrupole_coupling_size_MHz": 7.81, "highest_NQR_line_MHz": 3.97}, "S": {"Vzz_1e21_V_per_m2": -5.29, "asymmetry": 0.22, "isotope": "33S", "quadrupole_coupling_size_MHz": 8.87, "highest_NQR_line_MHz": 4.47}}}, "structure": {"origin_choice": 2, "cell": {"a": 5.391, "b": 12.635, "c": 22.126}, "sites": [["K", "16g", 0.125, 0.125, 0.4452], ["Cu", "8a", 0.125, 0.125, 0.125], ["Cr", "8b", 0.125, 0.125, 0.625], ["S", "32h", 0.1057, 0.2762, 0.9302]], "relaxed_in": "r²SCAN+rVV10", "starting_structure": "a calculated one, made by putting other elements into a structure from the Materials Project or the Crystallography Open Database and relaxing it with the learned potential PET-OMat"}, "ground_state": {"method": "r²SCAN+rVV10", "program": "dft", "energy_above_hull_meV_per_atom": 44, "magnetic_order": "ferromagnetic", "kind_of_order_is_decided_in_this_method": false}, "notes_on_the_results": {"notes": ["By Löwdin's projections, Cu's d orbitals hold 9.66 electrons, and dxy + dx²−y² − (dxz + dyz)/2 − dz² is −0.01, with z along the axis of Vzz. These counts move charge from anions to cations, so they compare only between sites with like neighbours, and to about 0.03 electron. A positive imbalance makes Vzz more positive, but uneven p orbitals, which aren't counted, often outweigh it.", "At K, Cr and S, a coarser mesh of k-points may change the gradient by up to a quarter, or by 0.04 × 10²¹ V/m² where it is small.", "The remaining notes are on the crystal's structure and ground state.", "The magnetic order is undecided, since the lowest states are too close to rank with confidence."]}, "run_times": {"this_property": ["r²SCAN+rVV10 single point with electric field gradients, 2 runs (16 atoms, spin-polarised): 33 s (320 k-points) and 2.7 min (540 k-points) on 16 vCPUs.", "r²SCAN+rVV10 single point (16 atoms, 320 k-points, spin-polarised): 1.7 min on 16 vCPUs (Intel Xeon).", "Together these used 79 vCPU-minutes."]}}